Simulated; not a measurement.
{"formula": "Ba7Ca2Mn5O20", "space_group": "R-3m", "property": "band gap", "method": {"name": "HSE06, without phonons or spin–orbit coupling", "program": "dft", "known_error": "In our tests on 44 magnetic insulators of 3d metals, HSE06 missed the measured gap, mostly an edge of absorption, by 0.7 eV on average, and was usually too wide."}, "notes": ["Whether the gap is direct is judged in the zone of the magnetic cell, which is twice as large as the crystal's primitive cell and folds its bands.", "Excitations within a partly filled d shell can absorb light far below this gap.", "The remaining notes are on the crystal's structure and ground state.", "r²SCAN+U can choose the wrong magnetic order, or give one to a crystal that really has none."], "structure": {"cell": {"a": 5.821, "c": 51.426}, "sites": [["Ba", "3a", 0, 0, 0], ["Ba", "6c", 0, 0, 0.1457], ["Ba", "6c", 0, 0, 0.2269], ["Ba", "6c", 0, 0, 0.3882], ["Ca", "6c", 0, 0, 0.0745], ["Mn", "3b", 0, 0, 0.5], ["Mn", "6c", 0, 0, 0.3029], ["Mn", "6c", 0, 0, 0.4509], ["O", "6c", 0, 0, 0.3351], ["O", "18h", 0.1465, 0.8535, 0.4767], ["O", "18h", 0.1528, 0.8472, 0.5691], ["O", "18h", 0.1578, 0.8422, 0.7089]], "relaxed_in": "r²SCAN+U (U = 1.7 eV on Mn)", "starting_structure": "a calculated one from the Materials Project"}, "values": {"band_gap_eV": 2.6, "gap_type": "indirect", "least_direct_gap_eV": 2.75, "sizes_of_the_largest_moments_within_atomic_spheres_μB": {"Mn": 2.59}}, "ground_state": {"method": "r²SCAN+U", "program": "dft", "energy_above_hull_meV_per_atom": 0, "band_gap_eV": 1.5, "magnetic_order": "antiferromagnetic"}, "run_times": {"this_property": ["HSE06 single point with band energies (68 atoms, 6 k-points, bands at 3 k-points, spin-polarised): 1.8 min on 32 vCPUs (AMD EPYC)."]}}